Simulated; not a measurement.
{"series": "dissociative adsorption, as the face changes (reaction: SiH₂Cl₂(g) → SiHCl₂* + H*; crystal: Si; cover of the other sites: none)", "what_changes": "the face", "about": "These values are gathered from the members' own records, and the series may have further members that aren't given here. A pair of members is compared in the methods that have both. The methods disagree on it if two put it in opposite orders, each by more than any stated margin, and it's otherwise too close to tell if one is within that margin. Signs are counted likewise. A percentage is null where the mean size is within the margin. Agreement between methods doesn't show that they're right.", "quantities": [{"quantity": "the barrier from the lowest earlier minimum on the surface to the saddle, in eV", "methods_and_checks": ["Plane-wave PAW DFT on slabs in the DFT code, with no zero-point terms. A learned potential proposed the structures, r²SCAN+rVV10 converged them, and any other method is a single point on those. This sort of step missed our check against measurements. Against 3 measured activation energies of hydrides' and HCl's sticking on Si(001) and Ge(001), with zero-point terms added and the lowest of our mechanisms for each, r²SCAN+rVV10 was off by 0.33 eV on average (98% of their mean size), and too low in each. On the same structures the error was 0.26 eV (77%) in HSE06-D3(BJ), 0.21 eV (62%) in rev-vdW-DF2, 0.19 eV (57%) in RPBE. An apparent activation energy of sticking is only a rough measure of the saddle's energy from the gas. RPBE has no dispersion term, so can put a state that dispersion binds, as it does a large adsorbed molecule, far too high. The methods' agreement is therefore also counted without it."], "members": [{"member": "(001)-2×1 in a cell of four dimers, at the two atoms of one dimer (bare Si and bare Si)", "note": "Its own record lists a doubt.", "r²SCAN+rVV10": 0.34, "HSE06-D3(BJ)": 0.34, "rev-vdW-DF2": 0.37, "RPBE": 0.43}, {"member": "(001)-2×1 with rebonded SB steps, at two neighbouring rebonded atoms at a step's foot (bare Si and bare Si)", "note": "Its own record lists a doubt.", "r²SCAN+rVV10": 0.21, "HSE06-D3(BJ)": 0.21, "rev-vdW-DF2": 0.24, "RPBE": 0.08}, {"member": "(001)-2×1, at the two atoms of one dimer (bare Si and bare Si)", "note": "Its own record lists a doubt.", "r²SCAN+rVV10": 0.24, "HSE06-D3(BJ)": 0.3, "rev-vdW-DF2": 0.32, "RPBE": 0.08}, {"member": "(111)-2×2 with adatoms, at an adatom and the nearest rest atom (bare Si and bare Si)", "note": "Its reaction energy is for the product in which SiHCl₂ goes to the Si rest atom and H to the Si adatom, and its other values are for a path on which SiHCl₂ goes to the Si adatom and H to the Si rest atom.", "r²SCAN+rVV10": 0.65, "HSE06-D3(BJ)": 0.64, "rev-vdW-DF2": 0.6, "RPBE": 0.65}], "agreement": {"margin": 0.03, "all methods but RPBE": {"on_each_member's_sign": {"agree": 4, "disagree": 0}, "on_each_pair's_order": {"agree": 5, "disagree": 0, "too_close_to_tell": 1}}, "all methods": {"on_each_member's_sign": {"agree": 4, "disagree": 0}, "on_each_pair's_order": {"agree": 5, "disagree": 0, "too_close_to_tell": 1}}, "HSE06-D3(BJ) against r²SCAN+rVV10": {"on_each_member's_sign": {"agree": 4, "disagree": 0}, "on_each_pair's_order": {"agree": 5, "disagree": 0, "too_close_to_tell": 1}, "mean_difference": 0.0125, "mean_absolute_difference_as_percent_of_the_mean_size": 4.9, "mean_absolute_difference_in_changes_between_members_as_percent_of_their_mean_size": 14.8}, "rev-vdW-DF2 against r²SCAN+rVV10": {"on_each_member's_sign": {"agree": 4, "disagree": 0}, "on_each_pair's_order": {"agree": 5, "disagree": 0, "too_close_to_tell": 1}, "mean_difference": 0.0225, "mean_absolute_difference_as_percent_of_the_mean_size": 13.2, "mean_absolute_difference_in_changes_between_members_as_percent_of_their_mean_size": 27.5}, "RPBE against r²SCAN+rVV10": {"on_each_member's_sign": {"agree": 4, "disagree": 0}, "on_each_pair's_order": {"agree": 5, "disagree": 0, "too_close_to_tell": 1}, "mean_difference": -0.05, "mean_absolute_difference_as_percent_of_the_mean_size": 26.4, "mean_absolute_difference_in_changes_between_members_as_percent_of_their_mean_size": 62.0}}}, {"quantity": "the largest rise on the whole way from the reactants to the products, any desorption included, in eV", "methods_and_checks": ["Plane-wave PAW DFT on slabs in the DFT code, with no zero-point terms. A learned potential proposed the structures, r²SCAN+rVV10 converged them, and any other method is a single point on those. This sort of step missed our check against measurements. Against 3 measured activation energies of hydrides' and HCl's sticking on Si(001) and Ge(001), with zero-point terms added and the lowest of our mechanisms for each, r²SCAN+rVV10 was off by 0.33 eV on average (98% of their mean size), and too low in each. On the same structures the error was 0.26 eV (77%) in HSE06-D3(BJ), 0.21 eV (62%) in rev-vdW-DF2, 0.19 eV (57%) in RPBE. An apparent activation energy of sticking is only a rough measure of the saddle's energy from the gas. RPBE has no dispersion term, so can put a state that dispersion binds, as it does a large adsorbed molecule, far too high. The methods' agreement is therefore also counted without it."], "members": [{"member": "(001)-2×1 in a cell of four dimers, at the two atoms of one dimer (bare Si and bare Si)", "note": "Its own record lists a doubt.", "r²SCAN+rVV10": 0.34, "HSE06-D3(BJ)": 0.34, "rev-vdW-DF2": 0.37, "RPBE": 0.52}, {"member": "(001)-2×1 with rebonded SB steps, at two neighbouring rebonded atoms at a step's foot (bare Si and bare Si)", "note": "Its own record lists a doubt.", "r²SCAN+rVV10": 0.21, "HSE06-D3(BJ)": 0.21, "rev-vdW-DF2": 0.24, "RPBE": 0.24}, {"member": "(001)-2×1, at the two atoms of one dimer (bare Si and bare Si)", "note": "Its own record lists a doubt.", "r²SCAN+rVV10": 0.24, "HSE06-D3(BJ)": 0.3, "rev-vdW-DF2": 0.32, "RPBE": 0.35}, {"member": "(111)-2×2 with adatoms, at an adatom and the nearest rest atom (bare Si and bare Si)", "note": "Its reaction energy is for the product in which SiHCl₂ goes to the Si rest atom and H to the Si adatom, and its other values are for a path on which SiHCl₂ goes to the Si adatom and H to the Si rest atom.", "r²SCAN+rVV10": 0.65, "HSE06-D3(BJ)": 0.64, "rev-vdW-DF2": 0.6, "RPBE": 0.84}], "agreement": {"margin": 0.03, "all methods but RPBE": {"on_each_member's_sign": {"agree": 4, "disagree": 0}, "on_each_pair's_order": {"agree": 5, "disagree": 0, "too_close_to_tell": 1}}, "all methods": {"on_each_member's_sign": {"agree": 4, "disagree": 0}, "on_each_pair's_order": {"agree": 5, "disagree": 0, "too_close_to_tell": 1}}, "HSE06-D3(BJ) against r²SCAN+rVV10": {"on_each_member's_sign": {"agree": 4, "disagree": 0}, "on_each_pair's_order": {"agree": 5, "disagree": 0, "too_close_to_tell": 1}, "mean_difference": 0.0125, "mean_absolute_difference_as_percent_of_the_mean_size": 4.9, "mean_absolute_difference_in_changes_between_members_as_percent_of_their_mean_size": 14.8}, "rev-vdW-DF2 against r²SCAN+rVV10": {"on_each_member's_sign": {"agree": 4, "disagree": 0}, "on_each_pair's_order": {"agree": 5, "disagree": 0, "too_close_to_tell": 1}, "mean_difference": 0.0225, "mean_absolute_difference_as_percent_of_the_mean_size": 13.2, "mean_absolute_difference_in_changes_between_members_as_percent_of_their_mean_size": 27.5}, "RPBE against r²SCAN+rVV10": {"on_each_member's_sign": {"agree": 4, "disagree": 0}, "on_each_pair's_order": {"agree": 5, "disagree": 0, "too_close_to_tell": 1}, "mean_difference": 0.127, "mean_absolute_difference_as_percent_of_the_mean_size": 35.4, "mean_absolute_difference_in_changes_between_members_as_percent_of_their_mean_size": 38.7}}}, {"quantity": "the saddle's energy from the gas, in eV", "methods_and_checks": ["Plane-wave PAW DFT on slabs in the DFT code, with no zero-point terms. A learned potential proposed the structures, r²SCAN+rVV10 converged them, and any other method is a single point on those. This sort of step missed our check against measurements. Against 3 measured activation energies of hydrides' and HCl's sticking on Si(001) and Ge(001), with zero-point terms added and the lowest of our mechanisms for each, r²SCAN+rVV10 was off by 0.33 eV on average (98% of their mean size), and too low in each. On the same structures the error was 0.26 eV (77%) in HSE06-D3(BJ), 0.21 eV (62%) in rev-vdW-DF2, 0.19 eV (57%) in RPBE. An apparent activation energy of sticking is only a rough measure of the saddle's energy from the gas. RPBE has no dispersion term, so can put a state that dispersion binds, as it does a large adsorbed molecule, far too high. The methods' agreement is therefore also counted without it."], "members": [{"member": "(001)-2×1 in a cell of four dimers, at the two atoms of one dimer (bare Si and bare Si)", "note": "Its own record lists a doubt.", "r²SCAN+rVV10": -0.12, "HSE06-D3(BJ)": -0.26, "rev-vdW-DF2": -0.07, "RPBE": 0.52}, {"member": "(001)-2×1 with rebonded SB steps, at two neighbouring rebonded atoms at a step's foot (bare Si and bare Si)", "note": "Its own record lists a doubt.", "r²SCAN+rVV10": -0.41, "HSE06-D3(BJ)": -0.63, "rev-vdW-DF2": -0.39, "RPBE": 0.24}, {"member": "(001)-2×1, at the two atoms of one dimer (bare Si and bare Si)", "note": "Its own record lists a doubt.", "r²SCAN+rVV10": -0.25, "HSE06-D3(BJ)": -0.39, "rev-vdW-DF2": -0.17, "RPBE": 0.35}, {"member": "(111)-2×2 with adatoms, at an adatom and the nearest rest atom (bare Si and bare Si)", "note": "Its reaction energy is for the product in which SiHCl₂ goes to the Si rest atom and H to the Si adatom, and its other values are for a path on which SiHCl₂ goes to the Si adatom and H to the Si rest atom.", "r²SCAN+rVV10": 0.27, "HSE06-D3(BJ)": 0.1, "rev-vdW-DF2": 0.21, "RPBE": 0.84}], "agreement": {"margin": 0.03, "all methods but RPBE": {"on_each_member's_sign": {"agree": 4, "disagree": 0}, "on_each_pair's_order": {"agree": 6, "disagree": 0}}, "all methods": {"on_each_member's_sign": {"agree": 1, "disagree": 3}, "on_each_pair's_order": {"agree": 6, "disagree": 0}}, "HSE06-D3(BJ) against r²SCAN+rVV10": {"on_each_member's_sign": {"agree": 4, "disagree": 0}, "on_each_pair's_order": {"agree": 6, "disagree": 0}, "mean_difference": -0.168, "mean_absolute_difference_as_percent_of_the_mean_size": 63.8, "mean_absolute_difference_in_changes_between_members_as_percent_of_their_mean_size": 12.4}, "rev-vdW-DF2 against r²SCAN+rVV10": {"on_each_member's_sign": {"agree": 4, "disagree": 0}, "on_each_pair's_order": {"agree": 6, "disagree": 0}, "mean_difference": 0.0225, "mean_absolute_difference_as_percent_of_the_mean_size": 20.0, "mean_absolute_difference_in_changes_between_members_as_percent_of_their_mean_size": 20.7}, "RPBE against r²SCAN+rVV10": {"on_each_member's_sign": {"agree": 1, "disagree": 3}, "on_each_pair's_order": {"agree": 6, "disagree": 0}, "mean_difference": 0.615, "mean_absolute_difference_as_percent_of_the_mean_size": 234.3, "mean_absolute_difference_in_changes_between_members_as_percent_of_their_mean_size": 12.9}}}, {"quantity": "the adsorption energy, in eV", "methods_and_checks": ["Plane-wave PAW DFT on slabs in the DFT code, with no zero-point terms. A learned potential proposed the structures, r²SCAN+rVV10 converged them, and any other method is a single point on those. This sort of step missed our check against measurements. Against 3 measured activation energies of hydrides' and HCl's sticking on Si(001) and Ge(001), with zero-point terms added and the lowest of our mechanisms for each, r²SCAN+rVV10 was off by 0.33 eV on average (98% of their mean size), and too low in each. On the same structures the error was 0.26 eV (77%) in HSE06-D3(BJ), 0.21 eV (62%) in rev-vdW-DF2, 0.19 eV (57%) in RPBE. An apparent activation energy of sticking is only a rough measure of the saddle's energy from the gas. RPBE has no dispersion term, so can put a state that dispersion binds, as it does a large adsorbed molecule, far too high. The methods' agreement is therefore also counted without it."], "members": [{"member": "(001)-2×1 in a cell of four dimers, at the two atoms of one dimer (bare Si and bare Si)", "note": "Its own record lists a doubt.", "r²SCAN+rVV10": -0.45, "HSE06-D3(BJ)": -0.59, "rev-vdW-DF2": -0.43, "RPBE": 0.09}, {"member": "(001)-2×1 with rebonded SB steps, at two neighbouring rebonded atoms at a step's foot (bare Si and bare Si)", "note": "Its own record lists a doubt.", "r²SCAN+rVV10": -0.62, "HSE06-D3(BJ)": -0.84, "rev-vdW-DF2": -0.63, "RPBE": 0.16}, {"member": "(001)-2×1, at the two atoms of one dimer (bare Si and bare Si)", "note": "Its own record lists a doubt.", "r²SCAN+rVV10": -0.49, "HSE06-D3(BJ)": -0.68, "rev-vdW-DF2": -0.49, "RPBE": 0.27}, {"member": "(111)-2×2 with adatoms, at an adatom and the nearest rest atom (bare Si and bare Si)", "note": "Its reaction energy is for the product in which SiHCl₂ goes to the Si rest atom and H to the Si adatom, and its other values are for a path on which SiHCl₂ goes to the Si adatom and H to the Si rest atom.", "r²SCAN+rVV10": -0.38, "HSE06-D3(BJ)": -0.53, "rev-vdW-DF2": -0.39, "RPBE": 0.18}], "agreement": {"margin": 0.03, "all methods but RPBE": {"on_each_member's_sign": {"agree": 4, "disagree": 0}, "on_each_pair's_order": {"agree": 6, "disagree": 0}}, "all methods": {"on_each_member's_sign": {"agree": 0, "disagree": 4}, "on_each_pair's_order": {"agree": 2, "disagree": 3, "too_close_to_tell": 1}}, "HSE06-D3(BJ) against r²SCAN+rVV10": {"on_each_member's_sign": {"agree": 4, "disagree": 0}, "on_each_pair's_order": {"agree": 6, "disagree": 0}, "mean_difference": -0.175, "mean_absolute_difference_as_percent_of_the_mean_size": 36.1, "mean_absolute_difference_in_changes_between_members_as_percent_of_their_mean_size": 36.8}, "rev-vdW-DF2 against r²SCAN+rVV10": {"on_each_member's_sign": {"agree": 4, "disagree": 0}, "on_each_pair's_order": {"agree": 6, "disagree": 0}, "mean_difference": 0.0, "mean_absolute_difference_as_percent_of_the_mean_size": 2.1, "mean_absolute_difference_in_changes_between_members_as_percent_of_their_mean_size": 13.2}, "RPBE against r²SCAN+rVV10": {"on_each_member's_sign": {"agree": 0, "disagree": 4}, "on_each_pair's_order": {"agree": 2, "disagree": 3, "too_close_to_tell": 1}, "mean_difference": 0.66, "mean_absolute_difference_as_percent_of_the_mean_size": 136.1, "mean_absolute_difference_in_changes_between_members_as_percent_of_their_mean_size": 121.1}}}, {"quantity": "the reaction energy, in eV", "methods_and_checks": ["Plane-wave PAW DFT on slabs in the DFT code, with no zero-point terms. A learned potential proposed the structures, r²SCAN+rVV10 converged them, and any other method is a single point on those. This sort of step missed our check against measurements. Against 3 measured activation energies of hydrides' and HCl's sticking on Si(001) and Ge(001), with zero-point terms added and the lowest of our mechanisms for each, r²SCAN+rVV10 was off by 0.33 eV on average (98% of their mean size), and too low in each. On the same structures the error was 0.26 eV (77%) in HSE06-D3(BJ), 0.21 eV (62%) in rev-vdW-DF2, 0.19 eV (57%) in RPBE. An apparent activation energy of sticking is only a rough measure of the saddle's energy from the gas. RPBE has no dispersion term, so can put a state that dispersion binds, as it does a large adsorbed molecule, far too high. The methods' agreement is therefore also counted without it."], "members": [{"member": "(001)-2×1 in a cell of four dimers, at the two atoms of one dimer (bare Si and bare Si)", "note": "Its own record lists a doubt.", "r²SCAN+rVV10": -2.48, "HSE06-D3(BJ)": -2.61, "rev-vdW-DF2": -2.27, "RPBE": -1.61}, {"member": "(001)-2×1 with rebonded SB steps, at two neighbouring rebonded atoms at a step's foot (bare Si and bare Si)", "note": "Its own record lists a doubt.", "r²SCAN+rVV10": -2.69, "HSE06-D3(BJ)": -2.88, "rev-vdW-DF2": -2.46, "RPBE": -1.79}, {"member": "(001)-2×1, at the two atoms of one dimer (bare Si and bare Si)", "note": "Its own record lists a doubt. In RPBE another of its products lies lower.", "r²SCAN+rVV10": -2.47, "HSE06-D3(BJ)": -2.61, "rev-vdW-DF2": -2.27, "RPBE": -1.6}, {"member": "(111)-2×2 with adatoms, at an adatom and the nearest rest atom (bare Si and bare Si)", "note": "In RPBE another of its products lies lower. Its reaction energy is for the product in which SiHCl₂ goes to the Si rest atom and H to the Si adatom, and its other values are for a path on which SiHCl₂ goes to the Si adatom and H to the Si rest atom.", "r²SCAN+rVV10": -2.07, "HSE06-D3(BJ)": -2.37, "rev-vdW-DF2": -1.88, "RPBE": -1.24}], "agreement": {"margin": 0.03, "all methods but RPBE": {"on_each_member's_sign": {"agree": 4, "disagree": 0}, "on_each_pair's_order": {"agree": 5, "disagree": 0, "too_close_to_tell": 1}}, "all methods": {"on_each_member's_sign": {"agree": 4, "disagree": 0}, "on_each_pair's_order": {"agree": 5, "disagree": 0, "too_close_to_tell": 1}}, "HSE06-D3(BJ) against r²SCAN+rVV10": {"on_each_member's_sign": {"agree": 4, "disagree": 0}, "on_each_pair's_order": {"agree": 5, "disagree": 0, "too_close_to_tell": 1}, "mean_difference": -0.19, "mean_absolute_difference_as_percent_of_the_mean_size": 7.8, "mean_absolute_difference_in_changes_between_members_as_percent_of_their_mean_size": 29.9}, "rev-vdW-DF2 against r²SCAN+rVV10": {"on_each_member's_sign": {"agree": 4, "disagree": 0}, "on_each_pair's_order": {"agree": 5, "disagree": 0, "too_close_to_tell": 1}, "mean_difference": 0.208, "mean_absolute_difference_as_percent_of_the_mean_size": 8.5, "mean_absolute_difference_in_changes_between_members_as_percent_of_their_mean_size": 7.0}, "RPBE against r²SCAN+rVV10": {"on_each_member's_sign": {"agree": 4, "disagree": 0}, "on_each_pair's_order": {"agree": 5, "disagree": 0, "too_close_to_tell": 1}, "mean_difference": 0.867, "mean_absolute_difference_as_percent_of_the_mean_size": 35.7, "mean_absolute_difference_in_changes_between_members_as_percent_of_their_mean_size": 11.2}}}]}